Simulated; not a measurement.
{"formula": "B4C", "space_group": "Cm", "property": "the elastic constants, and the bulk, shear and Young's moduli", "method": {"name": "small strains, starting from the crystal as relaxed in revPBE+D3", "program": "our DFT code", "run_in": "revPBE+D3", "as_run": ["Our DFT code strained the relaxed crystal, in revPBE+D3."], "by_quantity": ["elastic constant C₁₁, elastic constant C₁₂, elastic constant C₁₃, elastic constant C₃₃, elastic constant C₄₄, elastic constant C₆₆: revPBE+D3; in the model cell's axes, which needn't be the real crystal's"], "in_general": "The cell is strained slightly along each independent direction, its atoms are relaxed, and the elastic constants are read from the stresses, in the ground state's own method and magnetic order. The moduli are Hill's means for a dense polycrystal at 0 K. They say how a perfect crystal gives at first, and nothing of when it yields or breaks. Our DFT code, VASP or ABINIT gives the forces and stresses, and our own scripts fit the constants to them. Outside our DFT code they also relax the atoms, and they correct VASP's stress for its cutoff.", "caveats": ["Real boron carbide has mostly B₁₁C icosahedra and C–B–C chains, and is rhombohedral because the C takes different places in different icosahedra. In this ordered monoclinic model it always takes the same."]}, "notes": ["Our DFT code strained the relaxed crystal, in revPBE+D3."], "structure": {"cell": {"a": 8.7, "b": 5.561, "c": 5.01, "beta": 118.68}, "sites": [["B", "2a", 0, 0, 0], ["B", "2a", 0.1846, 0, 0.6572], ["B", "2a", 0.3828, 0, 0.6311], ["B", "2a", 0.6934, 0, 0.807], ["B", "4b", 0.0243, 0.1626, 0.3248], ["B", "4b", 0.1324, 0.2571, 0.1181], ["B", "4b", 0.2505, 0.2546, 0.5141], ["B", "4b", 0.3566, 0.1612, 0.3031], ["C", "2a", 0.1968, 0, 0.9939], ["C", "2a", 0.5713, 0, 0.9232], ["C", "2a", 0.8189, 0, 0.7001]], "relaxed_in": "revPBE+D3", "starting_structure": "a calculated one from the Materials Project"}, "values": {"bulk_modulus_in_GPa": 243, "shear_modulus_in_GPa": 203, "Young's_modulus_in_GPa": 476}, "notes_on_the_results": {"notes": ["Elastic constants in GPa (atoms relaxed under strains of about 1%, x along a and y in the plane of a and b): C₁₁ = 506, C₁₂ = 103, C₁₃ = 91.4, C₂₂ = 552, C₂₃ = 90.6, C₃₃ = 569, C₄₄ = 203, C₅₅ = 195, C₆₆ = 192, C₁₅ = −34.1, C₂₅ = 60.4, C₃₅ = 36.7, C₄₆ = 37.8.", "A polycrystal, by Hill's mean: bulk modulus 243 GPa, shear modulus 203 GPa, Young's modulus 476 GPa, Poisson's ratio 0.17."]}, "run_times": {"this_calculation": ["Our DFT code, revPBE+D3 relaxation in a fixed cell for the elastic constants, 9 runs (15 atoms, 180 k-points): from 6 s to 25 s (both of those: 5 steps) on 16 vCPUs, summing to 1.7 min."]}}